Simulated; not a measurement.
{"formula": "Na2BaSnS4", "space_group": "I-42m", "property": "relaxed structure and formation energy", "method": {"name": "r²SCAN+rVV10", "program": "dft", "known_error": "On compounds with a large volume per atom in our tests, it missed measured formation enthalpies by 0.06 eV per atom and volumes by 1.7% on average. Its competing phases and elements may have used any of our builds. Put on one zero, their energies agreed within 0.13 meV per atom in nine of ten, but about one magnetic run in fifty ended in another state."}, "notes": ["A learned potential took the relaxation's first steps, and DFT finished it. No distortion of lower symmetry was looked for, except any that an order of spins or orbitals brings, so the crystal may be unstable against one.", "The values with spin–orbit coupling rest on a further run, with no atom moved. All the others leave it out.", "The hull is built from a list of measured and predicted phases of these elements, in the same method. Most of those were relaxed by a learned potential and then loosely by DFT, which in a few left the potential's cell as it was.", "The formation energy is relative to bcc Na, bcc Ba, grey Sn and orthorhombic S₈.", "The gap in r²SCAN+rVV10 is typically 20 to 30% too narrow, by our tests."], "values": {"formation_energy_eV_per_atom": -1.405, "energy_above_hull_meV_per_atom": 13, "cohesive_energy_eV_per_atom": 3.94, "band_gap_eV": 3.02, "gap_is_direct": false, "least_direct_gap_eV": 3.07, "density_g_per_cm3": 3.42, "volume_Å3_per_atom": 26.11, "magnetic_order": "none", "formation_energy_with_spin_orbit_eV_per_atom": -1.403, "band_gap_with_spin_orbit_eV": 3.03, "least_direct_gap_with_spin_orbit_eV": 3.06, "dimensions_of_bonding": 3, "is_polar": false, "nearest_neighbours_Å": {"Sn–S": 2.4, "Na–S": 2.7, "Ba–S": 3.32}, "neighbours": {"Na": "4 S at 2.70 Å [NaS₄, with angles of 93 and 152°]", "Ba": "8 S (4 at 3.32 and 4 at 3.40 Å) [BaS₈ triangular dodecahedron]", "Sn": "4 S at 2.40 Å [SnS₄ tetrahedron]", "S": "1 Sn at 2.40 Å, 2 Na at 2.70 Å and 2 Ba at 3.32 and 3.40 Å"}, "shortest_distances_of_other_pairs_Å": {"Na–Na": 4.0, "Ba–Sn": 4.0}, "lowest_mixture_of_other_formulas": [{"formula": "Na2SnS3", "space_group": "C2/c", "share_of_atoms": 0.75, "formation_energy_eV_per_atom": -1.053, "structure_is_by_analogy": true}, {"formula": "BaS", "space_group": "Fm-3m", "share_of_atoms": 0.25, "formation_energy_eV_per_atom": -2.448, "structure_is_from": "the Materials Project"}], "energy_above_that_mixture_meV_per_atom": -3}, "measured": ["Measured on BaNa2SnS4 (I-42d): band gap 3.27 eV (powder).", "Measured on Na2BaSnS4 (tetragonal, I-42d): band gap 3.27 eV (single crystal).", "Measured on Na2BaSnS4 (tetragonal, I-42d): density 3.498 g/cm³ (single crystal, calculated from X-ray cell)."], "structure": {"cell": {"a": 7.229, "c": 7.995}, "sites": [["Na", "4d", 0, 0.5, 0.25], ["Ba", "2a", 0, 0, 0], ["Sn", "2b", 0, 0, 0.5], ["S", "8i", 0.1947, 0.1947, 0.3325]], "relaxed_in": "r²SCAN+rVV10", "before_relaxation": {"source": "a calculated one, made by putting other elements into a structure from the Materials Project or the Crystallography Open Database and relaxing it with the learned potential PET-OMat", "space_group": "I-42m", "cell": {"a": 7.327, "c": 8.15}, "sites": [["Na", "4d", 0, 0.5, 0.25], ["Ba", "2a", 0, 0, 0], ["Sn", "2b", 0, 0, 0.5], ["S", "8i", 0.1923, 0.1923, 0.3312]]}}, "notes_on_the_results": {"notes": ["Through its 4 S, Na shares edges with 4 Ba, and corners with 4 Na (Na–S–Na 142°) and 4 Sn. Through its 8 S, Ba shares edges with 8 Na and 2 Sn, and corners with 8 Ba and 4 Sn. Through its 4 S, Sn shares edges with 2 Ba, and corners with 8 Na and 4 Ba.", "The crystal lies 13 meV per atom above another structure of this formula, one from our own calculations in space group I-42d. That structure has a formation energy of −1.418 eV per atom and 25.2 Å³ per atom, and is listed with 16 atoms in its primitive cell. On its own mesh of k-points, that structure's gap is 2.3 eV in r²SCAN+rVV10.", "The relaxed crystal is itself among the listed phases, one from OQMD.", "No moments survive from a start with parallel spins.", "The band gap is indirect, from the zone-boundary point k = (0, 0, 1) to Γ. The least direct gap lies at Γ. Here k is in the reciprocal axes of the conventional cell."]}, "run_times": {"relaxation_and_ground_state": ["The learned potential PET-MAD, first guess at the structure, which DFT may not use (8 atoms): 8 s on 4 vCPUs (Intel Xeon).", "r²SCAN+rVV10 single point, 3 runs (8 atoms): from 5 s (3×3×3 k-mesh) to 16 s (75 k-points, spin-polarised) on 4 vCPUs, summing to 27 s.", "r²SCAN+rVV10 relaxation (8 atoms, 75 k-points, 5 steps): 20 s on 4 vCPUs (Intel Xeon Platinum 8124M).", "r²SCAN+rVV10 single point with band energies, 2 runs (8 atoms, 75 k-points): 7 s (bands at 36 k-points) and 9 s (bands at 6 k-points) on 4 vCPUs (Intel Xeon 6975P-C).", "r²SCAN+rVV10+SOC single point with band energies (8 atoms, 3×3×3 k-mesh, bands at 7 k-points): 14 s on 4 vCPUs (Intel Xeon 6975P-C).", "Together these used 5.7 vCPU-minutes."]}}